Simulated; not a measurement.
{"formula": "LaY5S6", "space_group": "C2/m", "property": "surface energy and work function", "of": {"face": "(1 3 1)", "termination": "LaY5S6, with LaY5S6 at 2.79 Å beneath it as cut"}, "method": {"name": "r²SCAN on a slab", "program": "dft", "known_error": "In our r²SCAN tests, work functions were 0.2 eV too low on average and up to 0.7 (37 faces of 16 crystals), and five elements' mean surface energies within 21% of measurement; compounds' are untested."}, "notes": ["The surface stress is rough: in our test on one face of a metal, it went from 0.8 to 1.9 N/m with the mesh and the thickness.", "The cut breaks 10.7 Y–S (2.74 to 2.80 Å) and 2.1 La–S (2.89 Å) bonds per nm², for the two new faces together.", "The slab is bare and stoichiometric. A learned potential (PET-OMat) chose its cut and starting positions, from which r²SCAN relaxed it. A reconstruction may have been missed, and no other thickness was tried."], "structure": {"cell": {"a": 6.844, "b": 11.863, "c": 6.841, "beta": 109.5}, "sites": [["La", "2a", 0, 0, 0], ["Y", "2d", 0, 0.5, 0.5], ["Y", "4g", 0, 0.3338, 0], ["Y", "4h", 0, 0.1623, 0.5], ["S", "4i", 0.2599, 0, 0.7456], ["S", "8j", 0.2418, 0.3273, 0.7423]], "relaxed_in": "r²SCAN", "starting_structure": "a calculated one from the Alexandria database", "slab": {"atoms": 48, "thickness_A": 11.2, "surface_cell": {"a": 8.84, "b": 11.18, "gamma": 71.6}}}, "values": {"surface_energy_J_per_m2": 0.68, "work_function_eV": 2.23, "tensile_surface_stress_averaged_over_directions_N_per_m": 1.9, "outer_atoms_move_out_from_slab_middle_A": {"S": {"least": 0.13, "greatest": 0.23}, "Y": -0.19, "La": -0.05}}, "ground_state": {"method": "r²SCAN", "program": "dft", "energy_above_hull_meV_per_atom": 11, "magnetic_order": "none"}, "run_times": {"this_property": ["The learned potential PET-OMat, first guess at the structure, which DFT may not use (12 atoms): 9 s on 4 vCPUs (AMD EPYC).", "The learned potential PET-OMat, screening and relaxations of candidate slabs, 3 runs (at most 112 atoms): from 40 s (1 face) to 3.6 min (17 faces) on 16 vCPUs (AMD EPYC), summing to 5.1 min.", "r²SCAN relaxation in a fixed cell, 4 runs (cell with vacuum, 6 steps): from 67 s (24 atoms, 36 k-points) to 3.5 min (48 atoms, 24 k-points) on 16 vCPUs (Intel Xeon), summing to 8.1 min.", "r²SCAN single point, 8 runs: from 28 s (12 atoms, 704 k-points) to 2.5 min (48 atoms, 40 k-points, cell with vacuum) on 16 vCPUs (Intel Xeon), summing to 11 min.", "Together these used 6.4 vCPU-hours.", "These runs were for 4 cuts of its faces together."]}}